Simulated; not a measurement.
{"formula": "Ca6HfO8", "space_group": "Fm-3m", "property": "point defect", "of": {"defect": "Cl on O's site", "site": ["O", "24e", 0.2202, 0, 0]}, "method": {"name": "r²SCAN supercell at one k-point, searched from several starting structures in PBEsol, corrected for its size, and set against HSE06's band edges", "program": "VASP 6.6.1, with our DFT code for the band edges and the permittivity, and pydefect 0.10.1 for the correction", "known_error": "Twenty donors' levels were 0.15 eV from measured ones on average, but the seven deeper than 0.1 eV were 0.4 off and the worst 1.4; formation energies were 0.5 eV off for Schottky and Frenkel pairs, nearly all in halides, and a like calculation of neutral oxygen vacancies was 0.8 eV off."}, "notes": ["The remaining notes are on the crystal's structure and ground state.", "The gap in r²SCAN is typically 20 to 30% too narrow, by our tests."], "caution": "Some of these results are doubtful; see the notes after them.", "values": {"host_band_gap_eV": 5.85, "stable_charges": [1, 0], "further_charges_may_be_stable": true, "transition_levels": [{"charges": "+1/0", "above_valence_band_eV": null, "below_conduction_band_eV": null}], "formation_energy_with_fermi_level_at_valence_band_top_eV": {"+1": -3.08, "0": null}, "formation_energy_with_fermi_level_in_mid_gap_eV": -0.16, "growth_for_these_energies": {"favours_the_defect": "most", "chemical_potentials_from_elements_at_0_K_eV": {"Cl": -3.88, "O": -5.9}, "in_equilibrium_with": ["the phases into which the crystal would decompose, in its place", "solid CaO from the Materials Project", "solid CaHfO₃ from the Materials Project", "solid Hf₆O (structure by analogy)", "solid Ca₄OCl₆ from the Materials Project"]}, "unpaired_electrons": {"+1": 0, "0": 1}}, "structure": {"cell": {"a": 9.529}, "sites": [["Ca", "24d", 0, 0.25, 0.25], ["Hf", "4a", 0, 0, 0], ["O", "8c", 0.25, 0.25, 0.25], ["O", "24e", 0.2202, 0, 0]], "relaxed_in": "r²SCAN", "starting_structure": "a calculated one from the Materials Project"}, "ground_state": {"method": "r²SCAN", "program": "our DFT code", "energy_above_hull_meV_per_atom": 12, "magnetic_order": "none"}, "notes_on_the_results": {"notes": ["Charges from +1 to −1 were calculated, in a supercell of 60 atoms whose images lie 9.5 Å apart. There, at one mean-value k-point, away from Γ, VASP relaxed eleven defect structures with PBEsol, and then, with r²SCAN, the best at each charge that the defect held. A relaxation stops, often at its first step in the second functional, once it is predicted to gain under 4 meV more in the first or 8 meV in the second, and that gain is counted. One that runs out of steps may have up to 50 meV left. The size correction (after Kumagai and Oba) uses a static permittivity of 12.4. Of two sites it is on the one that is lowest at a charge of +1, by 1.01 eV in PBEsol. Its other charges were started only there, and on another site its levels may differ.", "Aligned by the mean electrostatic potential, HSE06's valence-band top lies 0.72 eV below r²SCAN's, and its conduction-band bottom 0.39 eV above r²SCAN's, whose gap is 4.73 eV with the supercell's settings. These values leave out spin–orbit coupling, which narrows the ground state's gap by 0.04 eV. Unless it is said below, a deep level stays put while those edges move, so its depth changes by that edge's shift.", "It isn't known whether the defect can turn negative.", "At a charge of +1, it has 4 Ca at 2.63 Å and 1 Hf at 2.98 Å, where O had 1 Hf at 2.10 Å and 4 Ca at 2.40 Å, and lies 0.7 Å off the site. At a charge of 0 the defect has the localised electron. 53% of its orbital is on one Hf. The Hf's 5 bonds to O, of 1.95 to 2.06 Å, lengthen by between 0.01 and 0.10 Å, and its bond to Cl, of 2.98 Å, shortens by 0.09 Å.", "These energies put the crystal 12 meV per atom above its competing phases of other formulas, which is within the functional's error, so it is taken as level with them, which narrows the chemical potentials' range or fixes them.", "The following capture's numbers are only for information, and aren't settled, since the energy of one of its two charges isn't. At a charge of 0 the defect can capture a hole from the valence-band top, which frees 5.39 eV. The atoms then move, by 1.7 amu^½ Å in mass-weighted distance, and give 0.85 eV to phonons, so the emission peaks at 4.54 eV. Of that relaxation, 0.40 eV is the correction for the cell's size, mostly for the ions' polarisation beyond it. The motion and its forces are only those within the cell. By the forces that set off that motion, the phonons' mean energy is 61 meV, and so the Huang–Rhys factor is 14. That makes the band 0.54 eV wide at half its height in the cold, and 0.59 eV at 300 K. The two states' parabolas cross 6.1 eV up, which is the classical barrier to capture without light. Any error in HSE06's gap passes into these energies.", "At a charge of −1 the extra electrons spread widely from each of the search's usual starting structures that settled in PBEsol, whose conduction band lies too low. So four distorted starting structures were relaxed again at a k-point where that band lies 0.55 eV higher. None gave a settled structure with those electrons localised in the gap. A DX centre isn't ruled out.", "At a charge of 0 the electron is loosely trapped. In our tests such ones came out up to 1.1 eV deeper than in HSE06, so that charge's energy and levels aren't settled.", "These numbers aren't settled, and are only for information. With the Fermi level at the valence-band top, the formation energy came out at 2.31 eV at a charge of 0. A localised carrier's energy is from an orbital of the distorted cell without it, and moves with its band edge from r²SCAN to HSE06. Counted from the valence-band top, the runs put the level (+1/0) at 5.39 eV.", "Cl₂ and O₂ are taken as no richer than at 1000 K and 1 bar, and all else is at 0 K. With the Fermi level less than 3.08 eV above the valence-band top its energy is below zero, so it would form until it had pushed the Fermi level back.", "Only the nearest neighbours are listed, so longer bonds may be left out. HSE06 often makes so wide a gap too narrow, by a few tenths of an eV or, in the widest, by over 2 eV, so levels may lie further from one edge or both than is given, and one just inside the true gap may be missed. The edges' error also passes into the formation energies of charged states, and of those with a shallow or localised carrier."]}, "run_times": {"this_property": ["Our DFT code, r²SCAN single point (15 atoms, 4×4×4 k-mesh): 7 s on 4 vCPUs (AMD EPYC).", "Our DFT code, HSE06 single point (15 atoms, 3×3×3 k-mesh): 24 s on 16 vCPUs (AMD EPYC).", "Our DFT code, r²SCAN single point with band energies (15 atoms, 5×5×5 k-mesh, bands at 4 k-points): 7 s on 4 vCPUs (AMD EPYC).", "Our DFT code, r²SCAN DFPT Γ-point phonons, permittivity and Born charges with their ground state (15 atoms, 4×4×4 k-mesh, further k-points of its own for the field's response): 23 s on 16 vCPUs (AMD EPYC).", "pydefect, finite-size charge corrections, 14 runs: 2 to 5 s each on 4 vCPUs (AMD EPYC), summing to 36 s.", "Its runs, timed or not, include those on the perfect crystal, and any on an element, but not those behind its hull of competing phases."]}}